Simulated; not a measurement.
{"formula": "Ca2MgIrO6", "space_group": "C2/m", "property": "electric field gradients and quadrupole couplings", "method": {"name": "r²SCAN", "program": "dft", "known_error": "These runs use the DFT code's usual PAW data, as the ground state did."}, "notes": ["The gradients are for atoms at rest. Vzz is the tensor's principal value of largest size. A coupling is the size of eQVzz/h, for the isotope's tabulated quadrupole moment Q (Stone, IAEA, INDC(NDS)-0833, 2021). A site's number counts its element's sites in the structure's order.", "Spin–orbit coupling is left out, which can move the gradients at and beside Ir. In our tests it moved some heavy elements' by next to nothing, and Bi's in Bi₂Se₃ by over half.", "The gradients are those of the magnetic state, whose order, uneven filling of the orbitals or slight distortion can give a site a gradient or an asymmetry that the structure's symmetry forbids. Where it makes a site's atoms differ, the largest is given. An NQR line leaves out the hyperfine field of that order, which would split it.", "The gradient at Ir depends on how its open d shell is filled, which spin–orbit coupling, left out here, can change. In our tests on four salts of Fe with nearly degenerate d orbitals, the splittings were mostly 1.6 to 3 times too large.", "The remaining notes are on the crystal's structure and ground state.", "The magnetic orders were compared without spin–orbit coupling, which is strong on Ir, and can change which is lowest.", "r²SCAN can choose the wrong magnetic order, or give one to a crystal that really has none."], "caution": "Some of these results are doubtful; see the notes after them.", "structure": {"cell": {"a": 9.408, "b": 5.45, "c": 5.49, "beta": 125.09}, "sites": [["Ca", "4i", 0.2491, 0, 0.7332], ["Mg", "2a", 0, 0, 0], ["Ir", "2d", 0, 0.5, 0.5], ["O", "4i", 0.2602, 0, 0.1656], ["O", "8j", 0.0523, 0.2546, 0.3112]], "relaxed_in": "r²SCAN", "starting_structure": "a calculated one from the Alexandria database"}, "values": {"sites": {"Ca": {"Vzz_1e21_V_per_m2": -2.55, "asymmetry": 0.47, "isotope": "43Ca", "quadrupole_coupling_size_MHz": 2.51, "highest_NQR_line_MHz": 0.526}, "Mg": {"Vzz_1e21_V_per_m2": -0.36, "asymmetry": 0.74, "isotope": "25Mg", "quadrupole_coupling_size_MHz": 1.75, "highest_NQR_line_MHz": 0.484}, "Ir": {"Vzz_1e21_V_per_m2": 2.18, "asymmetry": 0.96, "Vzz_axis": "at 39° to its shortest bond (to O)", "isotope": "191Ir", "quadrupole_coupling_size_MHz": 43.0, "highest_NQR_line_MHz": 24.6}, "O1": {"Vzz_1e21_V_per_m2": 7.37, "asymmetry": 0.32, "isotope": "17O", "quadrupole_coupling_size_MHz": 4.56, "highest_NQR_line_MHz": 1.34}, "O2": {"Vzz_1e21_V_per_m2": 7.37, "asymmetry": 0.15, "isotope": "17O", "quadrupole_coupling_size_MHz": 4.56, "highest_NQR_line_MHz": 1.36}}}, "ground_state": {"method": "r²SCAN", "program": "dft", "energy_above_hull_meV_per_atom": 20, "magnetic_order": "antiferromagnetic"}, "notes_on_the_results": {"notes": ["By Löwdin's projections in the DFT code, Ir's d orbitals hold 6.53 electrons, and dxy + dx²−y² − (dxz + dyz)/2 − dz² is −0.01, with z along the axis of Vzz. These counts move charge from anions to cations, so they compare only between sites with like neighbours, and to about 0.03 electron. A positive imbalance makes Vzz more positive, but uneven p orbitals, which aren't counted, often outweigh it.", "The gradient at Ir is less sure than the known error says.", "Where the asymmetry is near 1, Vzz's sign and axis say little.", "The remaining notes are on the crystal's structure and ground state.", "The crystal's relaxation began in space group R-3 with 10 atoms in the primitive cell, and didn't keep that symmetry.", "The crystal lies 20 meV per atom above another structure of this formula, one from Alexandria in space group P2_1/c.", "Without a U, the gap in r²SCAN of a compound with moments on an open d shell can be several times too narrow."]}, "run_times": {"this_property": ["r²SCAN single point with electric field gradients (20 atoms, 168 k-points, spin-polarised): 30 s on 16 vCPUs (Intel Xeon).", "r²SCAN single point (20 atoms, 168 k-points, spin-polarised): 48 s on 16 vCPUs (AMD EPYC).", "Together these used 21 vCPU-minutes."]}}